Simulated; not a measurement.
{"formula": "Y4RuCd", "space_group": "F-43m", "property": "shifts of the vibrations at Γ with pressure", "method": {"name": "harmonic modes at Γ, from force constants by perturbation theory in r²SCAN, in cells with 2% less and more volume, with the shape and atoms relaxed", "program": "The DFT code, with our own scripts for the modes and their slopes", "known_error": "In our only test on a metal, Sb, the slope was nearly twice the measured one, while in 14 insulators without moments, half of 62 measured slopes, all under 10 cm⁻¹ per GPa, were met within 0.4."}, "notes": ["A Grüneisen parameter is −d ln ν/d ln V, and a slope is that times the frequency over the bulk modulus, both at zero pressure and 0 K.", "Under 50 cm⁻¹ neither a Grüneisen parameter nor a slope counts as a value, since a small error in the forces can change them much.", "In our tests, two codes' Grüneisen parameters differed by up to 0.15 for lines above 170 cm⁻¹, and mostly by up to 0.4 for those from 90 to 150, and none under 90 was compared. For a line near 90 cm⁻¹ that pressure softens fast, they were −5.9 and −4.4.", "In our tests on 20 non-magnetic metals in r²SCAN, 1.5 times the k-points along each axis changed the highest line's Grüneisen parameter by 3% or less in 18, and by 10 and 14% in the other two.", "The k-points can move a metal's low modes far: in our tests a denser mesh raised one by half in one metal, and made a large imaginary one real in another."], "caution": "Some of these results are doubtful; see the notes after them.", "structure": {"cell": {"a": 13.62}, "sites": [["Y", "16e", 0.0966, 0.0966, 0.0966], ["Y", "24f", 0.3109, 0, 0], ["Y", "24g", 0.5602, 0.25, 0.25], ["Ru", "16e", 0.8891, 0.8891, 0.8891], ["Cd", "16e", 0.3293, 0.3293, 0.3293]], "relaxed_in": "r²SCAN", "starting_structure": "a calculated one from the Materials Project"}, "values": {"highest_mode_slope_cm-1_per_GPa": 4.7, "highest_mode_gruneisen_parameter": 1.56, "least_gruneisen_parameter_of_modes_from_50_cm-1": 0.3, "modes": [{"frequency_cm-1": 30, "symmetry": "E", "allowed_in": "Raman", "gruneisen_parameter": null, "slope_cm-1_per_GPa": null, "kinetic_energy_and_motion": "Y 68%, Ru 30%"}, {"frequency_cm-1": 48, "symmetry": "T1", "allowed_in": "neither Raman nor infrared", "gruneisen_parameter": null, "slope_cm-1_per_GPa": null, "kinetic_energy_and_motion": "Ru 56%, Y 43%"}, {"frequency_cm-1": 62, "symmetry": "T2", "allowed_in": "Raman and infrared", "gruneisen_parameter": 2.6, "slope_cm-1_per_GPa": 2.6, "kinetic_energy_and_motion": "Y 56%, Ru 36%"}, {"frequency_cm-1": 67, "symmetry": "T1", "allowed_in": "neither Raman nor infrared", "gruneisen_parameter": 1.9, "slope_cm-1_per_GPa": 2.1, "kinetic_energy_and_motion": "Cd 61%, Y 39%"}, {"frequency_cm-1": 79, "symmetry": "T1", "allowed_in": "neither Raman nor infrared", "gruneisen_parameter": 0.7, "slope_cm-1_per_GPa": 0.9, "kinetic_energy_and_motion": "Y 73%, Ru 27%"}, {"frequency_cm-1": 79, "symmetry": "T2", "allowed_in": "Raman and infrared", "gruneisen_parameter": 1.6, "slope_cm-1_per_GPa": 2.2, "kinetic_energy_and_motion": "Cd 68%, Ru 16%, Y 16%"}, {"frequency_cm-1": 81, "symmetry": "E", "allowed_in": "Raman", "gruneisen_parameter": 1.5, "slope_cm-1_per_GPa": 2.0, "kinetic_energy_and_motion": "Y 47%, Cd 46%"}, {"frequency_cm-1": 87, "symmetry": "T1", "allowed_in": "neither Raman nor infrared", "gruneisen_parameter": 1.6, "slope_cm-1_per_GPa": 2.3, "kinetic_energy_and_motion": "Y 64%, Cd 35%"}, {"frequency_cm-1": 96, "symmetry": "T2", "allowed_in": "Raman and infrared", "gruneisen_parameter": 1.2, "slope_cm-1_per_GPa": 2.0, "kinetic_energy_and_motion": "Cd 39%, Y 39%, Ru 22%"}, {"frequency_cm-1": 101, "symmetry": "E", "allowed_in": "Raman", "gruneisen_parameter": 1.8, "slope_cm-1_per_GPa": 3.1, "kinetic_energy_and_motion": "Cd 52%, Y 35%"}, {"frequency_cm-1": 102, "symmetry": "T2", "allowed_in": "Raman and infrared", "gruneisen_parameter": 1.4, "slope_cm-1_per_GPa": 2.5, "kinetic_energy_and_motion": "Y 95%"}, {"frequency_cm-1": 106, "symmetry": "T2", "allowed_in": "Raman and infrared", "gruneisen_parameter": 1.6, "slope_cm-1_per_GPa": 2.8, "kinetic_energy_and_motion": "Cd 54%, Ru 26%, Y 20%"}, {"frequency_cm-1": 113, "symmetry": "E", "allowed_in": "Raman", "gruneisen_parameter": 1.2, "slope_cm-1_per_GPa": 2.2, "kinetic_energy_and_motion": "Y 51%, Ru 49%"}, {"frequency_cm-1": 113, "symmetry": "A1", "allowed_in": "Raman", "gruneisen_parameter": 0.3, "slope_cm-1_per_GPa": 0.5, "kinetic_energy_and_motion": "Y 55%, Ru 41%"}, {"frequency_cm-1": 118, "symmetry": "T1", "allowed_in": "neither Raman nor infrared", "gruneisen_parameter": 1.6, "slope_cm-1_per_GPa": 3.1, "kinetic_energy_and_motion": "Y 96%"}, {"frequency_cm-1": 124, "symmetry": "T2", "allowed_in": "Raman and infrared", "gruneisen_parameter": 1.4, "slope_cm-1_per_GPa": 2.8, "kinetic_energy_and_motion": "Y 95%"}, {"frequency_cm-1": 125, "symmetry": "A1", "allowed_in": "Raman", "gruneisen_parameter": 2.1, "slope_cm-1_per_GPa": 4.3, "kinetic_energy_and_motion": "Cd 91%"}, {"frequency_cm-1": 128, "symmetry": "T2", "allowed_in": "Raman and infrared", "gruneisen_parameter": 1.4, "slope_cm-1_per_GPa": 3.0, "kinetic_energy_and_motion": "Y 95%"}, {"frequency_cm-1": 133, "symmetry": "T2", "allowed_in": "Raman and infrared", "gruneisen_parameter": 1.4, "slope_cm-1_per_GPa": 3.0, "kinetic_energy_and_motion": "Y 76%, Ru 22%"}, {"frequency_cm-1": 135, "symmetry": "A1", "allowed_in": "Raman", "gruneisen_parameter": 1.7, "slope_cm-1_per_GPa": 3.9, "kinetic_energy_and_motion": "Y 92%"}, {"frequency_cm-1": 136, "symmetry": "T1", "allowed_in": "neither Raman nor infrared", "gruneisen_parameter": 1.0, "slope_cm-1_per_GPa": 2.3, "kinetic_energy_and_motion": "Y 87%"}, {"frequency_cm-1": 146, "symmetry": "A1", "allowed_in": "Raman", "gruneisen_parameter": 1.3, "slope_cm-1_per_GPa": 3.1, "kinetic_energy_and_motion": "Y 93%"}, {"frequency_cm-1": 147, "symmetry": "T2", "allowed_in": "Raman and infrared", "gruneisen_parameter": 1.4, "slope_cm-1_per_GPa": 3.4, "kinetic_energy_and_motion": "Y 78%, Ru 22%"}, {"frequency_cm-1": 154, "symmetry": "E", "allowed_in": "Raman", "gruneisen_parameter": 1.2, "slope_cm-1_per_GPa": 3.1, "kinetic_energy_and_motion": "Y 99%"}, {"frequency_cm-1": 156, "symmetry": "A1", "allowed_in": "Raman", "gruneisen_parameter": 1.2, "slope_cm-1_per_GPa": 3.1, "kinetic_energy_and_motion": "Y 55%, Ru 45%"}, {"frequency_cm-1": 157, "symmetry": "T1", "allowed_in": "neither Raman nor infrared", "gruneisen_parameter": 1.7, "slope_cm-1_per_GPa": 4.4, "kinetic_energy_and_motion": "Y 98%"}, {"frequency_cm-1": 166, "symmetry": "T2", "allowed_in": "Raman and infrared", "gruneisen_parameter": 1.5, "slope_cm-1_per_GPa": 4.2, "kinetic_energy_and_motion": "Y 74%, Ru 26%"}, {"frequency_cm-1": 181, "symmetry": "T2", "allowed_in": "Raman and infrared", "gruneisen_parameter": 1.56, "slope_cm-1_per_GPa": 4.7, "kinetic_energy_and_motion": "Y 95%"}], "bulk_modulus_GPa": 61}, "ground_state": {"method": "r²SCAN", "program": "dft", "energy_above_hull_meV_per_atom": 1, "magnetic_order": "none"}, "notes_on_the_results": {"notes": ["If it's really a metal, free electrons largely hide the infrared lines.", "A separate calculation of its harmonic spectrum, by frozen waves, found no imaginary mode at its own wavevectors."]}, "run_times": {"this_property": ["r²SCAN relaxation in a fixed cell, 3 runs (24 atoms, 5×5×5 k-mesh): from 86 s (3 steps) to 2.0 min (4 steps) on 16 vCPUs (Intel Xeon), summing to 5.2 min.", "r²SCAN DFPT Γ-point phonons with their ground state, 3 runs (24 atoms, 5×5×5 k-mesh): 3.1 to 3.3 h each on 16 vCPUs (Intel Xeon), summing to 9.7 h.", "Together these used 157 vCPU-hours."]}}